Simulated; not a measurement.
{"property": "capture of carriers at a defect's level", "host": "wurtzite GaN", "formula": "GaN", "space_group": "P6_3mc", "defect": "Be on a site of Ga next to P on a site of N", "symbol": "Be_Ga–P_N", "level": "(0/-1)", "series": ["Capture at the levels of Be_Ga–P_N in wurtzite GaN", "Capture at the (0/-1) level of Be_Ga in wurtzite GaN, alone and with a neighbouring defect", "Capture at the (0/-1) level of P_N in wurtzite GaN, alone and with a neighbouring defect"], "method": "Every value is calculated by DFT, and not measured, in our plane-wave PAW DFT code. Each is under its method's name: the screened hybrid HSE06; DD-r²SCAN, which is r²SCAN with a share of 1/ε∞ = 0.184 of unscreened exact exchange; the middle-range hybrid HISS; or plain r²SCAN, whose gap is too narrow. The cell has 156 sites, on r²SCAN's lattice, with one mean-value k-point and smooth cutoffs centred on 480 eV (HSE06 and HISS) and 510 eV (DD-r²SCAN and r²SCAN). Each charge's start came from a search of many sites, shapes and spins in r²SCAN and HSE06, on an earlier build. HSE06 relaxed those starts. To find two states that a downhill path joins, one charge's structure is then given the other charge and relaxed. Each method relaxed both states at those spins, and followed each along the line through the minima, with closed shells kept unpolarised. Lower electronic states were searched for at both minima's structures, and not at the other points. The points take a looser SCF tolerance than the default, which moved a test's energy by under 0.2 meV. Where the carrier leaves its orbital on the defect, the difference of the two curves is extended as a straight line. Levels have Kumagai and Oba's correction (Phys. Rev. B 89, 195205), and count from that method's own band edges. The ions beyond the cell are added, as a second vibration that a point charge displaces, to the relaxation energies, Huang–Rhys factors, light, barriers and cross-sections. Cross-sections follow Alkauskas, Yan and Van de Walle (Phys. Rev. B 90, 075202), on each method's anharmonic curves. All take HSE06's electron–phonon coupling with the bands within 26 meV of the edge, uncorrected for the cell's charge, and a point charge's Sommerfeld factor at HSE06's harmonic mean mass. That analysis is by our own code. There is no spin–orbit coupling, dispersion term, vibrational entropy or narrowing of the gap by vibrations.", "lab_check": {"result": "This kind missed most of the marks that were set before it was compared with measurements. Only its levels passed. The figures are HSE06's, mostly for Si, Ge and GaN, and no gate oxide or silicon nitride was checked.", "levels": "Passed in HSE06 and DD-r²SCAN, and missed in the other two. 55 of 57 were found, and missed by 0.13 eV on average (10% of the gap), and by up to 0.67. DD-r²SCAN's missed by 0.13, HISS's by 0.18 and r²SCAN's by 0.28. Differences within a host missed by 0.14 eV, which is 90% of their mean size, though those over 0.2 eV had the right sign in 93% of pairs. The only three in oxides (Ga₂O₃ and ZnO) were all about 0.4 eV too shallow (34 to 71% of their depth). HSE06's gaps of GaN and AlN are 8% too narrow, and the other hybrids' 5 to 16% too wide. Oxides' gaps may be further off.", "relaxation_energies": "Missed. 20 were too large by 0.17 eV on average (53% of the measured mean), as an offset and not a factor, and the other hybrids' were larger still. In GaN about 0.07 eV of that comes from how the measured ones are defined. Changes within a host were good to 28%, and those over 0.1 eV had the right sign in 96% of pairs. Ten phonon energies were 37% too low, largely as they leave out the ions beyond the cell.", "light": "Missed. All 16 energies were too low, by 0.45 eV on average (17%; DD-r²SCAN's missed by 12% and HISS's by 11%) and by up to 1.3 in ZnO, though changes over 0.2 eV within a host all had the right sign. Ten widths in GaN were within 11% on average, but their order was unreliable.", "cross_sections": "Missed badly. 30 of 44 got a value. The 16 that release under three times their relaxation energy were off by a median factor of 10, and by up to 10⁵. The other 14 were off by a median factor of about 6,000, and by up to 10¹⁰ or more, nearly all too low, as were all 7 at attractive centres.", "barriers": "Missed. The cross-sections' own had a value for only 11, which missed by 0.02 eV on average, or as much as their size. Of the 16 classical barriers on the curves, 8 were under 0.1 eV, and the rest were 0.12 to 2.3 eV. So a high barrier or a small cross-section here doesn't show that the real capture is slow."}, "known_error": "A random sample, of 69 levels of 25 defects, was repeated in HSE06 in a cell about twice as large, at one k-point. In gaps over 2 eV the levels moved by 0.3% of the gap on average, the relaxation energies by 1.5% of their mean and the barriers by 5% of theirs. In narrower gaps those were 1.3%, 7% and 27%, the last mostly in a few cases. Cross-sections typically moved under twofold, but at worst by over 10⁵ (in Ge). By the later, fuller set of those repeats, about one in nine distances between the minima, and one in seven Huang–Rhys factors, moved by 10% or more. Searching 26 crossings in all coordinates changed their barriers by about 20% of their mean, and lowered 5 by over 0.1 eV. In a small cell, VASP's HSE06 repeated 172 sums of the two relaxation energies to 0.3% of their mean in the wider gaps, and to 0.5% in the narrower. In one more it ended in another electronic state, and was 55% higher. A barrier that rests on an extended curve is rough. Searching 61 defects again, with three times the random moves, found a lower state at 7 of their 183 stable charges (4%).", "definitions": "Q is the mass-weighted distance along the straight line from the higher charge's minimum (x = 0) to the lower's (x = 1). A charge's relaxation energy is its energy at the other's structure above its own minimum. Its phonon energy is from the cell's curvature along Q about that minimum, and its Huang–Rhys factor counts the phonons in its relaxation. A barrier on the curves is the least classical energy at which the two states meet, with the carrier at its band's edge. Tunnelling or a crossing off the line can make a real activation energy far lower, and a repulsive centre's field adds to it. Marcus's is (released − λ)²/4λ, for the mean relaxation energy λ, where the two are within twofold. A capture is inverted if it releases more than the final charge's relaxation energy. Light's energies are vertical ones, between the level and that band's edge. They're given where they lie in the gap and both charges keep the carrier on the defect, and don't show that it glows. A width is at half height, for a Gaussian. It takes one vibration along the line for all those in the cell, and so is narrower than they would give wherever soft and stiff ones both take part. A cross-section is for direct capture by many phonons alone, into one final structure, and is the coefficient over √(3kT/m), with the density-of-states mass. It leaves out capture through excited or hydrogen-like states, other vibrations, Auger capture and light, so a real one can be far larger. The carrier is taken to be in its band, though many oxides trap holes by themselves. A host's atom between the sites, with an empty site beside it, has sometimes just swung aside by about 1 Å, with its bonds whole. A small v is a vacancy.", "band_gap_eV": {"HSE06": 3.21, "DD-r²SCAN": 3.69, "HISS": 4.06, "r²SCAN": 2.36}, "level_above_valence_band_eV": {"HSE06": 1.14, "DD-r²SCAN": 1.36, "HISS": 1.43, "r²SCAN": 0.72}, "distance_between_the_minima_u½Å": {"HSE06": 1.28, "DD-r²SCAN": 1.33, "HISS": 1.44, "r²SCAN": 1.13}, "longest_move_of_an_atom_Å": {"HSE06": 0.13, "DD-r²SCAN": 0.13, "HISS": 0.14, "r²SCAN": 0.11}, "part_of_each_relaxation_energy_from_ions_beyond_the_cell_eV": 0.14, "states": [{"charge": 0, "net_spin_μB": 1, "structure_in_HSE06": "One P lies on a 4-fold site of N, with 3 Ga at 2.24 to 2.25 Å and 1 Be at 2.25 Å. One Be lies 0.46 Å from a 4-fold site of Ga, with 3 N at 1.73 to 1.74 Å and 1 P at 2.25 Å. Those two atoms are 2.25 Å apart.", "relaxation_energy_eV": {"HSE06": 0.52, "DD-r²SCAN": 0.54, "HISS": 0.64, "r²SCAN": 0.39}, "phonon_energy_meV": {"HSE06": 43, "DD-r²SCAN": 43, "HISS": 44, "r²SCAN": 41}, "Huang_Rhys_factor": {"HSE06": 10.0, "DD-r²SCAN": 11.0, "HISS": 13.0, "r²SCAN": 7.6}}, {"charge": -1, "net_spin_μB": 0, "structure_in_HSE06": "One P lies on a 4-fold site of N, with 1 Be at 2.07 Å and 3 Ga at 2.21 Å. One Be lies 0.33 Å from a 4-fold site of Ga, with 3 N at 1.79 to 1.80 Å and 1 P at 2.07 Å. Those two atoms are 2.07 Å apart.", "relaxation_energy_eV": {"HSE06": 0.6, "DD-r²SCAN": 0.64, "HISS": 0.73, "r²SCAN": 0.49}, "phonon_energy_meV": {"HSE06": 50, "DD-r²SCAN": 50, "HISS": 52, "r²SCAN": 49}, "Huang_Rhys_factor": {"HSE06": 11.0, "DD-r²SCAN": 11.0, "HISS": 13.0, "r²SCAN": 8.6}}], "electron_capture": {"reaction": "Be_Ga–P_N(0) + e⁻ → Be_Ga–P_N(-1)", "centre": "neutral", "energy_released_eV": {"HSE06": 2.08, "DD-r²SCAN": 2.33, "HISS": 2.62, "r²SCAN": 1.65}, "Marcus's_barrier_eV": {"HSE06": 1.04, "DD-r²SCAN": 1.27, "HISS": 1.37, "r²SCAN": 0.83}, "emitted_light_eV": {"HSE06": 1.48, "DD-r²SCAN": 1.69, "HISS": 1.89, "r²SCAN": 1.16}, "its_width_at_0_K_eV": {"HSE06": 0.44, "DD-r²SCAN": 0.46, "HISS": 0.48, "r²SCAN": 0.41}, "absorbed_light_that_frees_the_carrier_eV": {"HSE06": 2.59, "DD-r²SCAN": 2.87, "HISS": 3.27, "r²SCAN": 2.04}, "doubts_on_the_cross_section": "In HSE06 the capture releases over three times its relaxation energy, where one vibration gives far too little, and other routes usually take over.", "direct_multiphonon_cross_section_at_300_K_cm²": {"HSE06": 6.3e-24, "DD-r²SCAN": "under 1e-24", "HISS": "under 1e-24", "r²SCAN": 5.4e-22}, "in_HSE06": {"coupling_eV_per_u½Å": 0.0032, "coupling_taken_at": "Be_Ga–P_N(-1)", "Sommerfeld_factor_at_300_K": 1.0, "coefficient_at_300_K_cm³_per_s": 1.6e-16, "cross_section_cm²": {"150 K": 1.2e-24, "450 K": 4.9e-23}, "its_activation_energy_near_300_K_eV": 0.11}}, "hole_capture": {"reaction": "Be_Ga–P_N(-1) + h⁺ → Be_Ga–P_N(0)", "centre": "attractive", "energy_released_eV": {"HSE06": 1.14, "DD-r²SCAN": 1.36, "HISS": 1.43, "r²SCAN": 0.72}, "barrier_rests_on_an_extended_curve_in": "HSE06, DD-r²SCAN, HISS and r²SCAN", "barrier_on_the_curves_eV": {"r²SCAN": 0.09}, "Marcus's_barrier_eV": {"HSE06": 0.15, "DD-r²SCAN": 0.25, "HISS": 0.2, "r²SCAN": 0.04}, "emitted_light_eV": {"HSE06": 0.62, "DD-r²SCAN": 0.82, "HISS": 0.79, "r²SCAN": 0.32}, "its_width_at_0_K_eV": {"HSE06": 0.39, "DD-r²SCAN": 0.39, "HISS": 0.43}, "absorbed_light_that_frees_the_carrier_eV": {"HSE06": 1.74, "DD-r²SCAN": 2.0, "HISS": 2.17, "r²SCAN": 1.21}, "doubts_on_the_cross_section": "An attractive centre often captures much faster through its hydrogen-like states. A value over 3.2e-14 cm² passes what s-wave scattering allows at 300 K, so it only shows that the capture is very fast.", "direct_multiphonon_cross_section_at_300_K_cm²": {"HSE06": 9.3e-15, "DD-r²SCAN": 7.6e-16, "HISS": 1.7e-15, "r²SCAN": 1.1e-13}, "its_range_among_the_hybrids_in_decades": 1.1, "in_HSE06": {"coupling_eV_per_u½Å": 0.088, "coupling_taken_at": "Be_Ga–P_N(0)", "Sommerfeld_factor_at_300_K": 12.0, "coefficient_at_300_K_cm³_per_s": 9.3e-08, "cross_section_cm²": {"150 K": 1.2e-14, "450 K": 1.1e-14}, "its_activation_energy_near_300_K_eV": 0.0}}, "agreement_between_methods": {"the_level_lies": {"in the gap's lower half": "HSE06, DD-r²SCAN, HISS and r²SCAN"}, "the_lower_barrier_on_the_curves_is": {"the hole's": "HSE06, DD-r²SCAN, HISS and r²SCAN"}, "the_electron's_capture_is": {"inverted": "HSE06, DD-r²SCAN, HISS and r²SCAN"}, "the_hole's_capture_is": {"inverted": "HSE06, DD-r²SCAN, HISS and r²SCAN"}, "range_of_λ_among_the_hybrids_as_percent_of_its_mean": 21}, "atoms_in_HSE06": {"orbital_that_takes_the_carrier": "By Löwdin's projections at x = 0.5 and one k-point, which can make like atoms differ, it has 49% on P1 (mostly p), 7% on N2 (mostly p), 6% on N3 (mostly p) and 6% on N1 (mostly p), and 5% on the half of the atoms that is furthest from the defect.", "bonds_and_near_distances_that_change_most_Å_from_0_to_-1": ["P1–Be1 2.250 → 2.075", "N3–Be1 1.736 → 1.797", "N1–Be1 1.731 → 1.788", "N2–Be1 1.733 → 1.789", "Ga4–N2 1.956 → 1.913", "N1–Ga5 1.954 → 1.912"], "columns": "atom | place at x = 0, in Å from the defect's middle | move to x = 1, in Å | moments at x = 0 and 1, in μB | Bader charges likewise", "nearest_atoms": ["P1 | -0.91 -0.53 -0.39 | 0.04 0.02 0.02 | 0.44 0.00 | -0.93 -1.28", "Be1 | 0.91 0.53 0.39 | -0.10 -0.06 -0.04 | 0.05 0.00 | 1.70 1.69", "N1 | 0.59 2.06 -0.36 | 0.03 0.04 0.00 | 0.07 0.00 | -1.81 -1.81", "N2 | 2.07 -0.52 -0.36 | 0.05 0.00 0.00 | 0.07 0.00 | -1.81 -1.81", "N3 | 0.58 0.34 2.08 | 0.02 0.01 0.04 | 0.07 0.00 | -1.81 -1.81", "Ga1 | -1.01 -2.65 0.32 | -0.03 0.04 -0.03 | 0.03 0.00 | 1.52 1.49", "Ga2 | -2.80 0.45 0.32 | 0.02 -0.05 -0.03 | 0.03 0.00 | 1.52 1.49", "Ga3 | -1.02 -0.59 -2.63 | -0.02 -0.01 0.06 | 0.02 0.00 | 1.53 1.50", "Ga4 | 3.74 0.33 0.23 | 0.00 0.00 0.00 | 0.01 0.00 | 1.67 1.68", "Ga5 | 2.15 3.08 0.23 | 0.00 0.00 0.00 | 0.01 0.00 | 1.67 1.68"]}, "curves_in_HSE06": {"columns": "x | Q in u½Å | the cell's energy in eV above its own minimum, of Be_Ga–P_N(0) | of Be_Ga–P_N(-1). Brackets mark a point that the curve leaves out, as one charge's electrons are changing their state there or before it, and a dash one that wasn't obtained.", "points": ["-2.75 | -3.53 | 2.589 | 5.213", "-1.99 | -2.55 | 1.391 | 3.511", "-1.29 | -1.65 | 0.593 | 2.161", "-0.61 | -0.79 | 0.137 | 1.131", "0.00 | 0.00 | 0.000 | 0.455", "0.25 | 0.32 | 0.023 | 0.261", "0.50 | 0.64 | 0.093 | 0.118", "0.75 | 0.96 | 0.210 | 0.030", "1.00 | 1.28 | 0.372 | 0.000", "1.54 | 1.98 | (0.869) | 0.150", "2.07 | 2.66 | (1.507) | 0.618", "2.59 | 3.32 | – | 1.421", "3.10 | 3.98 | – | 2.627"]}, "host_crystal": {"primitive_cell_Å": ["3.1839 0.0000 0.0000", "-1.5920 2.7574 0.0000", "0.0000 0.0000 5.1846"], "supercell_matrix": [[3, -1, 1], [-2, -3, 2], [1, -2, -2]], "nearest_image_Å": 12.6, "means_over_directions_in_r²SCAN": {"optical_permittivity": 5.43, "static_permittivity": 9.95, "mean_longitudinal_optical_phonon_meV": 91}, "masses_of_one_band_and_valley_in_HSE06": {"electron": {"density_of_states": 0.2, "harmonic_mean": 0.2}, "hole": {"density_of_states": 1.4, "harmonic_mean": 0.51}}}, "run_times": ["HSE06 relaxation and search for lower electronic states in our DFT code, 3 runs (156 atoms): 20 to 27 s each on one H100.", "HSE06 in our DFT code: both charges' relaxations, the points of both curves, and the searches for lower electronic states (156 atoms): 185 s on one H100.", "HSE06 relaxation of the perfect supercell, and band edges in the primitive cell, in our DFT code (156 atoms): 19 s on one H200.", "HSE06 electron–phonon couplings with the band edges in our DFT code (156 atoms): 123 s on one H100.", "DD-r²SCAN in our DFT code: both charges' relaxations, the points of both curves, and the searches for lower electronic states (156 atoms): 192 s on one H100.", "DD-r²SCAN relaxation of the perfect supercell, and band edges in the primitive cell, in our DFT code (156 atoms): 17 s on one H200.", "HISS in our DFT code: both charges' relaxations, the points of both curves, and the searches for lower electronic states (156 atoms): 379 s on one H100.", "HISS relaxation of the perfect supercell, and band edges in the primitive cell, in our DFT code (156 atoms): 28 s on one H200.", "r²SCAN in our DFT code: both charges' relaxations, the points of both curves, and the searches for lower electronic states (156 atoms): 841 s on 32 vCPUs (AMD EPYC 9755).", "r²SCAN relaxation of the perfect supercell, and band edges in the primitive cell, in our DFT code (156 atoms): 12 s on one H200."]}